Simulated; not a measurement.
{"formula": "BaZnO2", "space_group": "P3_121", "property": "point defect", "of": {"defect": "interstitial H"}, "method": {"name": "DD-RSH-CAM supercell at one k-point, with the atoms held where r²SCAN left them after a search in PBEsol, and corrected for its size", "program": "VASP 6.6.1, with our DFT code for the band gap and the permittivities, and pydefect 0.10.1 for the correction", "known_error": "Hydrogen's levels were 0.13 eV from measured ones on average in eight semiconductors, though in wide gaps it came out deep where a shallow state is also seen."}, "notes": ["Charges from +1 to −1 were calculated, in a supercell of 72 atoms whose images lie 10.2 Å apart. There, at one mean-value k-point, away from Γ, VASP relaxed eleven defect structures with PBEsol, and then, with r²SCAN, the best at each charge that the defect held. A relaxation stops, often at its first step in the second functional, once it is predicted to gain under 4 meV more in the first or 8 meV in the second, and that gain is counted. One that runs out of steps may have up to 50 meV left. The size correction (after Kumagai and Oba) uses a static permittivity of 13.2 to 14.4 by axis.", "VASP then ran DD-RSH-CAM on four of the defect's structures and on the perfect cell, with the atoms held. Those are the states that were stable in r²SCAN or might become so, and the hybrid hasn't tested any other charge. The valence-band top is the perfect cell's highest level, moved by r²SCAN's step from its k-point to the true top, and the gap of 5.4 eV is DD-RSH-CAM's by our DFT code. DD-RSH-CAM's share of exact exchange falls from 100% at short range to 26% at long range, which is the inverse of the crystal's electronic permittivity, and is half way between at 0.4 Å.", "Only its likeliest places were calculated, so a lower one may have been missed. Only the nearest neighbours are listed, so longer bonds may be left out.", "In our tests on nine oxides of Zn, Cd or main-group metals, DD-RSH-CAM's gap was always wider than the measured one, by 0.7 eV on average. So this gap may be too wide, and levels may lie nearer one edge or both than is given.", "The remaining notes are on the crystal's structure and ground state.", "The gap in r²SCAN is typically 20 to 30% too narrow, by our tests."], "structure": {"cell": {"a": 5.88, "c": 6.729}, "sites": [["Ba", "3a", 0.3458, 0, "1/3"], ["Zn", "3b", 0.4162, 0, "5/6"], ["O", "6c", 0.1269, 0.7035, 0.9592]], "relaxed_in": "r²SCAN", "starting_structure": "a measured one from the Crystallography Open Database"}, "values": {"host_band_gap_eV": 5.44, "stable_charges": [1, -1], "transition_levels": [{"charges": "+1/-1", "above_valence_band_eV": 4.03, "below_conduction_band_eV": 1.41}]}, "ground_state": {"method": "r²SCAN", "program": "our DFT code", "energy_above_hull_meV_per_atom": 0, "magnetic_order": "none"}, "notes_on_the_results": {"notes": ["As the Fermi level rises through the gap, the defect's charge goes from +1 to −1. (+1/−1) lies 4.03 eV above the valence-band top and 1.41 eV below the conduction-band bottom. It takes more than one electron at once (negative U), and there the charge 0 lies 0.76 eV higher.", "Counting from the valence-band top, the study from r²SCAN's energies, in HSE06's gap of 3.9 eV, has (+1/−1) at 2.75 eV. That puts (+1/−1) 1.18 eV below HSE06's conduction-band bottom.", "At a charge of +1, it has 1 O at 0.98 Å. At a charge of −1, it has 1 Zn at 1.81 Å."]}, "run_times": {"this_property": ["Our DFT code, r²SCAN DFPT permittivity and Born charges with their ground state (12 atoms, 100 k-points, 100-point k-mesh for the density and further k-points of its own for the field's response): 10 s on 16 vCPUs (AMD EPYC).", "Our DFT code, RPA@r²SCAN dielectric matrix at one q-point with its ground state (12 atoms, 9 k-points, 841 empty bands, 150 eV screening cutoff): 28 s on 16 vCPUs (AMD EPYC).", "Our DFT code, DD-RSH-CAM single point (12 atoms, 4×4×4 k-mesh): 33 s on 16 vCPUs (AMD EPYC).", "Our DFT code, DD-RSH-CAM's screened stand-in single point with band energies (12 atoms, 4×4×4 k-mesh, bands at 1 k-point): 39 s on 16 vCPUs (AMD EPYC).", "Our DFT code, r²SCAN single point (12 atoms, 4×4×4 k-mesh): 11 s on 4 vCPUs (Intel Xeon Platinum 8488C).", "Our DFT code, HSE06 single point with band energies (12 atoms, 4×4×4 k-mesh, bands at 1 k-point): 26 s on 16 vCPUs (AMD EPYC).", "Our DFT code, r²SCAN single point with band energies (12 atoms, 5×5×5 k-mesh, bands at 4 k-points): 8 s on 4 vCPUs (AMD EPYC 9R45).", "Our DFT code, r²SCAN DFPT Γ-point phonons, permittivity and Born charges with their ground state (12 atoms, 100 k-points, 100-point k-mesh for the density and further k-points of its own for the field's response): 86 s on 4 vCPUs (AMD EPYC 9R45).", "pydefect, finite-size charge corrections, 17 runs: 2 to 3 s each on 4 vCPUs, summing to 37 s.", "Its runs, timed or not, include those on the perfect crystal, and the semilocal search for the defect's structures."]}}